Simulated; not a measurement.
{"formula": "BaLa2ZnO5", "space_group": "I4/mcm", "property": "the electronic and static permittivities, Born charges and optical vibrations at Γ", "method": {"name": "the dielectric response, starting from the crystal as relaxed in r²SCANh", "program": "our DFT code", "run_in": "r²SCANh", "as_run": ["Our DFT code calculated the response to a field and the vibrations at Γ by perturbation theory in r²SCANh, for the relaxed crystal. The force constants come from a coarser k-mesh than usual, and are corrected by the change that r²SCAN shows between the two."], "by_quantity": ["birefringence: r²SCANh, of the electrons alone, at long wavelengths; in size", "refractive index: r²SCANh, of the electrons alone, at long wavelengths"], "in_general": "Perturbation theory gives the electronic permittivity and, except in most magnets, the Born charges. Where it can't take the ground state's functional, another stands in. Harmonic vibrations give the ions' part. Against measurements, r²SCAN's electronic permittivity was typically 5% off (HSE06's 2%), at worst 31% high or 66% low, and the top frequency 3%. Across 120 crystals, r²SCAN's static permittivity was typically 4% off below 20, and 21% above. Our DFT code gives the electrons' response and force constants. A repeat uses VASP. Our own scripts take slopes where runs give only forces or Berry phases, impose symmetry and sum rules, find the modes, and apply Gonze and Lee's formulas."}, "notes": ["Our DFT code calculated the response to a field and the vibrations at Γ by perturbation theory in r²SCANh, for the relaxed crystal. The force constants come from a coarser k-mesh than usual, and are corrected by the change that r²SCAN shows between the two."], "structure": {"cell": {"a": 6.895, "c": 11.568}, "sites": [["Ba", "4a", 0, 0, 0.25], ["La", "8h", 0.1747, 0.6747, 0], ["Zn", "4b", 0, 0.5, 0.25], ["O", "4c", 0, 0, 0], ["O", "16l", 0.145, 0.645, 0.3662]], "relaxed_in": "r²SCANh", "starting_structure": "a measured one from the Crystallography Open Database"}, "values": {"electronic_permittivity": 4.22, "static_permittivity": 29.6, "refractive_index": 2.054, "birefringence": 0.025, "lowest_optical_vibration_at_Γ_in_cm⁻¹": 67, "highest_vibration_at_Γ_without_the_longitudinal_shift_in_cm⁻¹": 632, "highest_vibration_at_Γ_with_the_longitudinal_shift_in_cm⁻¹": 638}, "notes_on_the_results": {"notes": ["Electronic permittivity ε∞, with the ions held: 4.25 in the plane of a and b and 4.15 along c, with a mean of 4.22. Well below the gap and above the vibrations, the mean gives a refractive index of 2.054, and the birefringence is 0.025, with the lower index for a field along c.", "Born charges in e, as means over directions: Ba +2.68 (principal values +2.51, +2.51 and +3.02), La +4.10 (principal values +3.59, +4.15 and +4.56), Zn +2.01 (principal values +1.72, +1.72 and +2.57), O1 −2.71 (principal values −3.06, −3.06 and −2.00), O2 −2.55 (principal values −3.15, −2.27 and −2.22).", "Static permittivity, with the ions free and the cell held: 32.3 in the plane of a and b and 24.3 along c, with a mean of 29.6. Of the 25.4 that the ions add to the mean, 8.19 comes from the vibration at 135 cm⁻¹ (kinetic energy 46% La, 30% Zn and 23% O), 5.58 from that at 167 cm⁻¹ (52% La and 47% O) and 3.46 from that at 210 cm⁻¹ (49% O and 42% Zn). The lowest vibration that adds 0.1 or more is at 94 cm⁻¹ (70% Ba and 27% La), and adds 0.66. The polar vibrations' mean frequency, weighted by what each adds and taken over inverse squares, is 149 cm⁻¹.", "Optical vibrations at Γ, without the longitudinal shift, run from 67 to 632 cm⁻¹, and number 51. The lowest one's kinetic energy is 73% Ba and 26% La, and the highest one's 100% O. With the field that a long polar wave brings, the highest frequency in any direction is 638 cm⁻¹, and that vibration's kinetic energy is 87% O."]}, "run_times": {"this_calculation": ["Our DFT code, r²SCANh DFPT Γ-point phonons with their ground state (18 atoms, 16 k-points): 8.2 min on 16 vCPUs (AMD EPYC).", "Our DFT code, r²SCAN DFPT Γ-point phonons with their ground state, 2 runs (18 atoms): 15 s (16 k-points) and 17 s (32 k-points) on 16 vCPUs (AMD EPYC).", "Our DFT code, r²SCANh single point (18 atoms, 16 k-points): 10 s on 16 vCPUs (AMD EPYC).", "Our DFT code, r²SCANh DFPT permittivity and Born charges with their ground state (18 atoms, 16 k-points): 2.2 min on 16 vCPUs (AMD EPYC).", "Together these used 3.0 vCPU-hours."]}}